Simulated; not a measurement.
{"series": "AlCl2* + NiCl2* → AlCl3* + NiCl*, on the clean faces of conductors", "what_changes": "the face", "about": "These values are gathered from the members' own records, and the series may have further members that aren't given here. A pair of members is compared in the methods that have both. The methods disagree on it if two put it in opposite orders, each by more than any stated margin, and it's otherwise too close to tell if one is within that margin. Signs are counted likewise. A percentage is null where the mean size is within the margin. Agreement between methods doesn't show that they're right.", "quantities": [{"quantity": "the reaction's energy, in eV", "methods_and_checks": ["Plane-wave PAW DFT. rev-vdW-DF2 made the structures and vibrations, from starts that learned potentials proposed, and r²SCAN+rVV10, optB88-vdW and RPBE are single points on those structures. optB88-vdW is close kin to rev-vdW-DF2, so their agreement shows little, and RPBE has no dispersion, so it binds large fragments too weakly. A star marks what is adsorbed. Each fragment is alone in its cell on a clean face, where a film that grows is crowded and rough. Energies are electronic, with no zero-point energy unless they say so. Against 9 binding energies of H, O and small molecules on Ru, Rh and Ir, derived from measurements, the mean absolute error was 0.33 eV (29% of the mean size) in rev-vdW-DF2, 0.49 (43%) in r²SCAN+rVV10, 0.33 (29%) in optB88-vdW and 0.29 (25%) in RPBE. In rev-vdW-DF2, all of them were too strong. RPBE's error is mostly that of NH₃ and two alkanes, which it binds too weakly or not at all. In rev-vdW-DF2, 7 differences between them of over 0.2 eV (0.61 on average) were 25% off, and 100% had the right sign. So rev-vdW-DF2 missed our pass mark (0.2 eV and 25%, with differences under 50% off and 85% right in sign). Trends between faces are barely tested. No measured case had a halogen, a precursor or a large ligand, or was on Mo or a compound. In all 26 whole reactions that were checked against tabulated enthalpies (of metal halides, carbonyls and RuO₄), all four methods put the way from the gaseous precursor to the film too far uphill, by a mean 1.6 to 1.9 eV a molecule (47% to 57% of the mean size). Their spread doesn't show this error, and how it's shared among the steps is unknown."], "members": [{"member": "NiAl(100)", "rev-vdW-DF2": -0.14, "r²SCAN+rVV10": -0.09, "optB88-vdW": -0.18, "RPBE": -0.14}, {"member": "NiAl(110)", "rev-vdW-DF2": -0.11, "r²SCAN+rVV10": -0.04, "optB88-vdW": -0.18, "RPBE": -0.1}, {"member": "Ni₂Al₃(10-11)", "rev-vdW-DF2": -0.35, "r²SCAN+rVV10": -0.36, "optB88-vdW": -0.36, "RPBE": -0.27}]}, {"quantity": "the barrier, as the rise from the reactants to the highest of them, the top and the products, in eV"}]}